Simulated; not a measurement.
{"material": "amorphous SiO₂/largely crystalline HfO₂ with an oxide layer of Sm, at 10.9×10¹⁴ cations/cm²", "family": "thinner and thicker dipole layers between amorphous silica and largely crystalline hafnia", "design": {"dopant": "Sm", "codopant": null, "share": 50, "cations": 12}, "added_cations_1e14_per_cm2": {"Sm": 10.88}, "method": "Learned potentials made this structure. NEP89 quenched the two films, and PET-MAD relaxed them, and then, with every mass set to 25 u, melted the middle of the stack at 5000 K, held it at 3200 K for 4.5 ps, cooled it to 1400 K in 9 ps and then to 100 K, and relaxed it. r²SCAN in our DFT code at 500 eV (PAW, Γ point, dipole correction) then relaxed it for up to 12 steps, towards 0.12 eV/Å. Atoms tagged 0 stayed where the potentials put them, and those tagged 2 moved as one body. The undoped stacks' and crystalline oxides' values were calculated beforehand in our DFT code, with the same PAW files. A threshold shift is the vacuum step of a blank, which is the same stack with a layer of HfO₂, less this stack's. The learned potential is poor for open 4f shells, so it melted Y in place of Sm, and only the DFT relaxation tells the two apart. There Sm is trivalent, with its 4f electrons held in the core, so their levels are left out of the gap. The blank's layer has as many cations as this one. What HSE06 adds to the blank is taken from a blank with eight. No cell was tested for whether bonds still join the silica to the hafnia.", "check_against_measurements": "At this dose the method failed its check. With La, Al and Y, mean shifts from the blank were 0.37 V off, where predicting no shift gives 0.29, though the three came out in the measured order. From the stack with no layer, which wasn't the check's zero, they were 0.20 V off. The measured values were interpolated or scaled from other doses, and the other elements and quantities are unchecked at this one. No measured shift was compared for Sm.", "limits": "There is no silicon channel, gate metal or fixed charge, and the layer was put at the interface by hand. The potentials have no explicit long-range electrostatics. PET-MAD's energies favour large dipoles more than r²SCAN's do, so it probably exaggerates differences between layers. The slab's free faces can set its gap. The melt's height is fixed by an assumed volume for each oxide, which the added thickness mostly repeats.", "note": "This is one small glass. Its step scatters from glass to glass by 0.6 to 1.2 V, depending on the layer, so only the mean of many is a prediction. A state's shares are as our DFT code divides it among the atoms, and another division would give other shares.", "caution": "Some of these results are doubtful; see the notes after them.", "zero_of_the_shifts": "The blank only adds HfO₂ to HfO₂, which should shift nothing, yet its vacuum step lies 0.41 ± 0.05 V from that of the stack with no layer, for an unknown cause. So the zero of these shifts is unsure by about that much, and those from the blank were mostly more negative than the measured ones.", "threshold_shift_of_all_cells_V": {"mean": -0.687, "standard_error": 0.083, "cells": 125, "mean_from_the_stack_with_no_layer": -0.275}, "r2SCAN": {"vacuum_step_hafnia_less_silica_eV": -1.625, "slab_gap_eV": 3.648, "highest_filled_state_shares": {"Si": 0.01, "O": 0.94, "Hf": 0.01, "Sm": 0.04}, "lowest_empty_state_shares": {"Si": 0.0, "O": 0.4, "Hf": 0.59, "Sm": 0.01}, "threshold_shift_V": 0.12, "largest_force_left_eV_per_angstrom": 0.042, "dopants": {"Sm": {"effective_coordination_number": 5.19, "oxygen_bond_angstrom": 2.31, "share_of_its_oxygens_on_Si": 0.34, "share_of_its_oxygens_on_Hf": 0.51}}, "Si_O_Si_bridges": 42, "oxygens_on_one_Si": 12, "O_O_bonds": 0}, "structure_from_the_learned_potentials": {"cell_angstrom": [10.5, 10.5, 31.0], "elements": "Si O Si O O O O O O Si O O Si O O O Si O O O Si O O O Si O O O O O Si O Si Si Si Si Si Si O O O O O Si Si O O O Si O O Si O Si Si O O Si O Si O O O O Si O O O O O Si O O Hf O O O O O O O O Hf Hf O Hf O O Hf O O O O O O O O O Hf Hf Hf Hf Hf Hf Hf O Hf O O O O O Hf Hf Hf Hf O O O Hf O O O Hf O O O Hf O O O O O Hf Hf O O O O Hf O Hf O O Sm Sm O O Sm O O Sm O O O Sm O O O Sm O Sm O Sm O Sm Sm O Sm O O O O Sm", "tags": "001010011000010001111111000001010000111000110110110101100110010001101110211221221112112121212112221212111221111211212211222211222212122112121221111111111111111111111111111111", "positions_angstrom": [[4.132, 8.754, 6.077], [2.688, 8.373, 5.375], [7.022, 3.343, 12.76], [7.721, 10.191, 6.438], [9.185, 6.229, 17.521], [3.812, 10.216, 6.685], [1.936, 1.716, 6.195], [0.568, 4.496, 12.029], [2.458, 1.875, 11.076], [5.612, 3.394, 6.789], [0.353, 2.418, 8.285], [10.269, 0.332, 6.791], [8.254, 7.881, 8.612], [9.493, 2.934, 10.456], [8.756, 3.938, 8.047], [3.432, 5.638, 8.495], [9.342, 2.672, 8.879], [4.263, 3.537, 10.595], [3.834, 3.749, 15.412], [6.71, 3.162, 11.122], [4.093, 8.86, 11.071], [5.944, 5.496, 10.073], [3.144, 10.276, 19.881], [1.301, 6.107, 9.941], [0.407, 1.832, 6.747], [3.043, 1.366, 8.465], [9.001, 9.326, 8.595], [4.945, 4.82, 6.366], [0.233, 7.231, 5.697], [1.424, 7.203, 12.279], [9.237, 6.753, 6.135], [3.127, 7.878, 10.182], [8.638, 3.799, 6.421], [2.546, 6.866, 9.12], [3.883, 5.871, 6.94], [1.753, 7.31, 6.222], [0.7, 6.027, 11.451], [4.374, 4.523, 14.058], [1.322, 10.305, 10.003], [9.83, 2.774, 5.92], [2.514, 5.866, 6.045], [5.71, 3.415, 8.393], [10.439, 2.135, 12.851], [9.863, 3.361, 11.975], [7.04, 8.724, 6.219], [7.101, 6.567, 12.247], [0.547, 10.037, 13.208], [8.46, 1.379, 8.401], [5.705, 3.875, 9.999], [9.544, 0.706, 14.963], [4.424, 7.41, 6.965], [8.557, 7.226, 12.553], [5.634, 8.903, 5.415], [6.476, 6.842, 10.783], [0.353, 0.941, 13.968], [9.16, 6.843, 7.758], [8.917, 5.226, 5.707], [2.65, 0.704, 9.927], [7.818, 7.334, 10.005], [3.354, 1.25, 6.896], [6.888, 8.104, 7.741], [9.674, 6.605, 11.508], [7.098, 3.296, 6.124], [4.581, 2.198, 6.385], [8.854, 0.055, 7.551], [1.72, 1.457, 14.655], [5.844, 4.249, 13.419], [1.863, 7.658, 7.842], [8.677, 8.834, 12.305], [3.977, 10.3, 10.328], [3.655, 2.68, 11.837], [8.114, 7.74, 5.472], [9.304, 1.566, 25.57], [8.289, 2.364, 15.685], [8.232, 5.044, 22.015], [6.495, 1.563, 25.621], [9.305, 5.068, 25.568], [5.586, 2.97, 19.388], [1.565, 3.315, 23.809], [4.061, 8.564, 25.572], [5.448, 8.566, 21.841], [2.749, 5.249, 21.926], [4.088, 6.645, 18.224], [0.1, 10.313, 25.197], [5.746, 1.45, 21.584], [4.74, 3.215, 21.361], [4.056, 1.571, 25.567], [5.352, 5.076, 21.559], [7.933, 1.565, 24.098], [3.12, 1.515, 21.9], [4.096, 6.814, 23.612], [2.642, 5.097, 18.239], [9.311, 8.566, 25.571], [10.484, 5.46, 20.699], [1.077, 8.836, 18.383], [4.052, 5.068, 25.572], [6.494, 5.064, 25.622], [4.09, 3.322, 23.612], [9.211, 6.748, 21.488], [5.35, 6.815, 25.197], [6.752, 8.524, 20.334], [2.684, 5.066, 24.096], [9.379, 3.494, 21.311], [1.752, 8.804, 20.283], [4.268, 6.758, 21.541], [6.816, 3.315, 23.808], [0.102, 6.815, 25.193], [4.28, 8.45, 17.455], [8.122, 7.055, 19.794], [8.372, 3.451, 19.649], [8.436, 9.855, 19.757], [9.342, 3.314, 23.614], [1.872, 4.919, 20.133], [2.024, 1.618, 20.083], [7.932, 5.065, 24.097], [4.465, 10.375, 21.492], [9.344, 10.313, 23.613], [1.246, 5.066, 25.619], [5.824, 10.118, 19.597], [9.446, 10.166, 21.466], [1.245, 1.564, 25.625], [6.502, 8.566, 25.623], [6.819, 10.314, 23.805], [5.345, 3.315, 25.195], [2.773, 6.952, 19.978], [8.626, 1.559, 21.669], [6.82, 6.816, 23.811], [5.352, 10.313, 25.196], [1.569, 10.315, 23.809], [4.095, 10.312, 23.614], [0.029, 8.29, 21.18], [9.345, 6.816, 23.611], [7.742, 4.145, 16.38], [2.688, 8.566, 24.098], [2.681, 1.566, 24.098], [0.708, 3.092, 20.567], [5.376, 7.101, 19.743], [1.571, 6.817, 23.803], [8.789, 7.107, 14.152], [0.096, 3.314, 25.198], [8.098, 8.569, 21.996], [7.937, 8.565, 24.099], [1.252, 8.564, 25.62], [2.916, 8.624, 21.992], [0.3, 9.074, 11.405], [7.44, 5.041, 18.344], [3.214, 3.88, 12.94], [7.333, 2.207, 13.89], [4.166, 0.169, 14.209], [4.108, 6.081, 14.182], [4.404, 0.881, 16.584], [7.176, 1.523, 19.571], [7.458, 1.356, 17.275], [3.704, 8.971, 12.627], [6.186, 9.904, 14.819], [4.068, 3.187, 17.658], [8.543, 4.046, 12.658], [8.088, 8.937, 16.702], [2.739, 9.299, 15.263], [2.51, 7.466, 14.165], [2.261, 1.745, 18.144], [6.067, 10.002, 16.985], [5.341, 5.266, 17.669], [1.613, 3.706, 14.653], [3.204, 3.351, 20.063], [2.693, 10.138, 17.211], [8.246, 9.389, 14.551], [0.682, 0.195, 20.693], [9.466, 5.508, 15.55], [5.519, 8.12, 10.83], [10.057, 3.364, 15.412], [1.1, 5.814, 15.006], [4.544, 1.683, 12.701], [9.413, 8.238, 18.184]]}, "structure_after_r2SCAN": {"cell_angstrom": [10.5, 10.5, 31.0], "elements": "Si O Si O O O O O O Si O O Si O O O Si O O O Si O O O Si O O O O O Si O Si Si Si Si Si Si O O O O O Si Si O O O Si O O Si O Si Si O O Si O Si O O O O Si O O O O O Si O O Hf O O O O O O O O Hf Hf O Hf O O Hf O O O O O O O O O Hf Hf Hf Hf Hf Hf Hf O Hf O O O O O Hf Hf Hf Hf O O O Hf O O O Hf O O O Hf O O O O O Hf Hf O O O O Hf O Hf O O Sm Sm O O Sm O O Sm O O O Sm O O O Sm O Sm O Sm O Sm Sm O Sm O O O O Sm", "tags": "001010011000010001111111000001010000111000110110110101100110010001101110211221221112112121212112221212111221111211212211222211222212122112121221111111111111111111111111111111", "positions_angstrom": [[4.132, 8.754, 6.077], [2.688, 8.373, 5.375], [7.077, 3.286, 12.676], [7.721, 10.191, 6.438], [9.38, 6.152, 17.43], [3.812, 10.216, 6.685], [1.936, 1.716, 6.195], [0.631, 4.441, 12.01], [2.506, 1.888, 11.096], [5.612, 3.394, 6.789], [0.353, 2.418, 8.285], [10.269, 0.332, 6.791], [8.254, 7.881, 8.612], [9.508, 2.897, 10.452], [8.756, 3.938, 8.047], [3.432, 5.638, 8.495], [9.342, 2.672, 8.879], [4.255, 3.583, 10.484], [4.021, 3.72, 15.266], [6.751, 3.189, 11.04], [4.105, 8.884, 10.988], [5.916, 5.514, 10.009], [3.574, 10.355, 19.698], [1.314, 6.068, 9.9], [0.407, 1.832, 6.747], [3.043, 1.366, 8.465], [9.001, 9.326, 8.595], [4.945, 4.82, 6.366], [0.233, 7.231, 5.697], [1.413, 7.132, 12.229], [9.237, 6.753, 6.135], [3.056, 7.927, 10.172], [8.638, 3.799, 6.421], [2.546, 6.866, 9.12], [3.883, 5.871, 6.94], [1.753, 7.31, 6.222], [0.707, 5.962, 11.399], [4.515, 4.557, 13.952], [1.32, 10.407, 9.922], [9.83, 2.774, 5.92], [2.514, 5.866, 6.045], [5.71, 3.415, 8.393], [10.51, 2.08, 12.79], [9.92, 3.316, 11.956], [7.04, 8.724, 6.219], [7.068, 6.574, 12.187], [0.475, 9.976, 13.166], [8.46, 1.379, 8.401], [5.721, 3.897, 9.954], [9.743, 0.755, 14.977], [4.424, 7.41, 6.965], [8.56, 7.201, 12.359], [5.634, 8.903, 5.415], [6.45, 6.843, 10.721], [0.48, 0.916, 13.9], [9.16, 6.843, 7.758], [8.917, 5.226, 5.707], [2.672, 0.747, 9.915], [7.816, 7.287, 9.975], [3.354, 1.25, 6.896], [6.888, 8.104, 7.741], [9.663, 6.466, 11.386], [7.098, 3.296, 6.124], [4.581, 2.198, 6.385], [8.854, 0.055, 7.551], [1.878, 1.421, 14.513], [5.991, 4.272, 13.358], [1.863, 7.658, 7.842], [8.676, 8.789, 12.02], [3.996, 10.326, 10.27], [3.722, 2.748, 11.753], [8.114, 7.74, 5.472], [9.883, 1.614, 25.397], [8.396, 2.352, 15.576], [8.762, 5.097, 21.856], [7.074, 1.612, 25.447], [9.884, 5.116, 25.395], [6.133, 3.198, 19.249], [2.144, 3.363, 23.636], [4.639, 8.613, 25.398], [5.96, 8.593, 21.695], [3.363, 5.212, 21.76], [4.36, 6.718, 18.052], [0.678, 10.361, 25.024], [6.18, 1.548, 21.378], [5.201, 3.332, 21.19], [4.634, 1.619, 25.393], [5.933, 5.172, 21.313], [8.511, 1.614, 23.924], [3.599, 1.559, 21.747], [4.675, 6.862, 23.438], [2.912, 5.193, 18.09], [9.89, 8.615, 25.398], [10.983, 5.539, 20.507], [1.52, 8.73, 18.295], [4.631, 5.117, 25.399], [7.073, 5.112, 25.448], [4.669, 3.37, 23.438], [9.726, 6.803, 21.331], [5.928, 6.863, 25.024], [7.225, 8.56, 20.189], [3.263, 5.114, 23.922], [9.88, 3.536, 21.167], [2.222, 8.851, 20.154], [4.798, 6.809, 21.354], [7.394, 3.364, 23.634], [0.681, 6.863, 25.02], [4.454, 8.484, 17.245], [8.573, 7.082, 19.701], [8.929, 3.459, 19.503], [8.879, 9.875, 19.612], [9.92, 3.362, 23.44], [2.34, 4.949, 19.997], [2.466, 1.679, 19.956], [8.511, 5.114, 23.924], [4.939, 10.425, 21.296], [9.923, 10.362, 23.44], [1.824, 5.114, 25.445], [6.214, 10.129, 19.5], [9.925, 10.204, 21.302], [1.824, 1.612, 25.451], [7.08, 8.615, 25.45], [7.397, 10.362, 23.632], [5.923, 3.364, 25.022], [3.244, 6.974, 19.895], [9.122, 1.6, 21.564], [7.399, 6.865, 23.637], [5.931, 10.362, 25.022], [2.147, 10.364, 23.636], [4.674, 10.36, 23.441], [0.55, 8.362, 21.136], [9.924, 6.865, 23.438], [7.776, 4.058, 16.344], [3.266, 8.615, 23.924], [3.26, 1.614, 23.925], [1.237, 3.164, 20.548], [5.834, 7.18, 19.48], [2.15, 6.865, 23.63], [8.896, 7.156, 13.931], [0.674, 3.362, 25.024], [8.599, 8.615, 21.838], [8.516, 8.614, 23.925], [1.83, 8.612, 25.447], [3.456, 8.701, 21.813], [0.349, 9.015, 11.233], [7.593, 5.068, 18.427], [3.336, 3.964, 12.839], [7.396, 2.117, 13.772], [4.357, 0.251, 14.075], [4.26, 6.105, 14.144], [4.675, 0.955, 16.447], [7.652, 1.56, 19.423], [7.712, 1.286, 17.146], [3.746, 8.994, 12.538], [6.35, 9.873, 14.659], [4.469, 3.206, 17.46], [8.603, 4.002, 12.635], [8.366, 8.875, 16.501], [2.804, 9.407, 15.118], [2.575, 7.489, 14.117], [2.501, 1.888, 18.018], [6.304, 9.905, 16.873], [5.559, 5.355, 17.431], [1.719, 3.752, 14.612], [3.703, 3.377, 19.844], [2.837, 10.269, 17.068], [8.467, 9.458, 14.293], [1.118, 0.237, 20.46], [9.416, 5.509, 15.386], [5.506, 8.128, 10.702], [10.127, 3.36, 15.314], [1.136, 5.866, 14.964], [4.736, 1.814, 12.533], [9.806, 8.193, 17.966]]}, "notes_on_the_results": {"known_limit": "Where our DFT code holds a lanthanide's 4f shell in the core, it uses pslibrary's PAW files with an added f projector. That projector was set by agreement with VASP, so a repeat in VASP isn't wholly independent. "}, "run_times": ["melt and quench of 2 cells with the learned potential PET-MAD, 64 runs (174 atoms): 2,109 to 6,602 s each on 4 vCPUs (AMD EPYC, Intel Xeon).", "r²SCAN relaxation in our DFT code, 126 runs (174 atoms): 210 to 1,578 s each on 16 vCPUs (AMD EPYC, Intel Xeon).", "HSE06 single point in our DFT code, 4 runs (174 atoms): 785 to 1,140 s each on 16 vCPUs (AMD EPYC, Intel Xeon)."]}